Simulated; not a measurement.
{"material": "amorphous Si₈₀Mg₂₀ oxide", "nominal_atomic_percent": {"Mg": 7.14, "O": 64.29, "Si": 28.57}, "how_its_cells_were_made": "The learned potential PET-MAD-S 1.6 cooled 6 melts of about 98 atoms (starting temperature 3900 to 4500 K) at 85 to 98 K/ps, with its pressure corrected to DFT's, to 45% of their starting temperature, and then to 300 K in a few ps. VASP, in r²SCAN+rVV10 without spin, then relaxed each glass's atoms and volume at 0 K. Springs kept the hot anions from pairing. So fast a quench leaves more disorder than a real glass has, and the composition may really crystallise or unmix.", "cell": "Number 2 of 6. One cell's values scatter about the glass's.", "atoms_in_the_cell": {"Mg": 7, "O": 63, "Si": 28}, "structure": {"method": "A learned potential's quench, last relaxed in r²SCAN+rVV10 by our DFT code.", "cubic_cell_side_angstrom": 10.866, "positions_angstrom": {"Mg": [[9.82, 9.14, 4.73], [1.66, 1.05, 4.55], [4.9, 1.93, 4.27], [7.12, 2.85, 1.69], [2.27, 4.98, 0.64], [1.08, 10.44, 7.12], [10.68, 9.49, 10.23]], "O": [[3.11, 2.41, 5.06], [1.89, 8.49, 2.71], [7.49, 0.63, 10.2], [9.52, 10.38, 3.15], [0.27, 5.1, 3.98], [5.64, 8.52, 3.67], [5.91, 4.74, 9.19], [8.59, 1.9, 2.24], [4.1, 1.72, 0.77], [2.34, 0.94, 2.48], [1.78, 9.89, 5.06], [4.65, 10.73, 2.56], [4.44, 2.89, 7.27], [8.27, 8.33, 3.81], [4.35, 8.12, 9.57], [8.99, 0.76, 7.31], [0.51, 0.01, 9.1], [9.15, 1.46, 4.82], [7.18, 4.79, 1.01], [0.35, 7.69, 4.69], [9.64, 5.86, 6.04], [3.16, 7.29, 7.43], [2.14, 4.57, 9.72], [0.91, 1.48, 0.48], [5.07, 0.62, 9.38], [3.68, 5.0, 5.9], [9.26, 5.43, 2.22], [5.0, 8.64, 1.16], [0.02, 5.06, 8.22], [5.18, 8.91, 7.13], [0.5, 1.22, 6.18], [6.77, 2.23, 8.2], [4.41, 4.46, 0.67], [3.2, 10.4, 0.14], [8.99, 9.62, 9.04], [6.24, 2.01, 5.55], [6.25, 2.84, 10.75], [2.99, 7.42, 4.85], [8.39, 5.08, 8.29], [0.29, 3.7, 1.64], [9.09, 9.72, 0.58], [7.69, 9.27, 6.84], [10.21, 8.21, 2.25], [2.59, 1.45, 9.27], [1.02, 8.31, 0.15], [2.58, 3.37, 1.96], [1.91, 3.53, 7.22], [5.78, 6.46, 0.07], [5.31, 2.95, 2.68], [10.26, 9.44, 6.66], [3.08, 9.94, 8.3], [6.64, 6.94, 8.04], [6.64, 7.21, 5.6], [0.32, 2.69, 9.09], [1.35, 5.95, 6.21], [7.96, 7.57, 1.37], [7.18, 9.92, 2.07], [6.9, 6.13, 3.24], [0.24, 1.7, 3.17], [0.97, 6.17, 1.69], [6.75, 8.93, 10.12], [6.48, 4.42, 6.71], [9.61, 3.28, 6.67]], "Si": [[0.79, 7.88, 1.64], [6.83, 5.32, 8.01], [9.83, 1.72, 6.27], [3.24, 3.44, 6.34], [5.54, 8.0, 10.65], [8.99, 10.03, 7.45], [6.34, 1.65, 9.63], [1.2, 2.26, 1.9], [1.84, 8.46, 4.33], [5.68, 9.46, 2.36], [4.17, 3.12, 1.57], [3.54, 0.18, 9.51], [8.7, 9.02, 2.15], [10.79, 5.06, 2.39], [6.57, 8.11, 6.93], [9.62, 4.77, 7.3], [7.95, 9.97, 10.3], [3.51, 0.39, 1.49], [2.89, 6.39, 6.1], [5.88, 4.81, 10.79], [1.02, 1.41, 9.72], [1.19, 4.0, 8.61], [3.94, 8.53, 8.09], [6.03, 2.84, 6.87], [6.87, 7.53, 4.06], [0.13, 6.13, 5.21], [7.81, 6.06, 1.89], [9.5, 1.16, 3.27]]}}, "density": {"method": "The volume that VASP's r²SCAN+rVV10 gave after the learned potential's quench.", "known_error": "It was 4% from the measured density (root mean square) in 45 oxide glasses and dense films.", "g_per_cm3": 2.54}, "thermal_conductivity": {"method": "Calculated by the harmonic theory of Allen and Feldman, in r²SCAN+rVV10 without spin, by our plane-wave PAW DFT code. That relaxed the cell's atoms again at its volume, to 0.003 eV/Å, and found its force constants by perturbation theory, at 500 eV and Γ. They were interpolated to 4×4×4 wavevectors, with the long-ranged forces of the Born charges. A mode's diffusivity sums its couplings to the others by the heat flux, and we gave that sum's delta function a Gaussian's standard deviation of 1.5 meV, which is four spacings of the lower half of the modes. The modes have Bose–Einstein statistics, and the structure is frozen at every temperature. Anharmonicity, the long free paths of sound waves, any electrons' heat and a film's interfaces are left out.", "known_error": "It usually reads low, and it failed its check on films. For about 55 bulk oxide glasses at room temperature, it gave a median 0.8 of the measured value, and 0.65 to 1.1 for eight in ten. About a quarter of those were measured as diffusivities, which we multiplied by our own heat capacities. For 19 oxide and nitride films the median was 0.8 too, but that range was 0.5 to 1.6, and it predicted the changes between one laboratory's films no better than assuming none. In–Zn and In–Ga–Zn oxides read 0.45 to 0.75, and no oxide of Hf or Zr could be checked. Other temperatures are nearly unchecked, and the cold values can be much lower still, as Si₃N₄'s was at 100 K.", "at_300_k_w_per_m_k": 0.935, "along_x_y_and_z_at_300_k_w_per_m_k": [0.87, 0.985, 0.949], "by_temperature_w_per_m_k": {"100 K": 0.433, "150 K": 0.625, "200 K": 0.762, "250 K": 0.861, "300 K": 0.935, "400 K": 1.04, "500 K": 1.1, "600 K": 1.14}}, "dielectric_response": {"method": "Perturbation theory in r²SCAN+rVV10 by our DFT code, on a shifted 2×2×2 mesh, with the ions' part from the harmonic modes at Γ. One soft mode can dominate that part in a cell.", "known_error": "These weren't themselves checked against measurements. In 356 oxide cells both constants were a median 2% above those of a method in VASP, whose static constant erred by about 25% against measured oxides. That one was 1.6 to 1.8 times too high for five of nine films with much La or Zr, and only 0.4 to 0.6 of the four highest measured constants, those of Nb₂O₅, SrTa₂O₆, LaLuO₃ and a bismuth borate.", "electronic_dielectric_constant": 2.37, "static_dielectric_constant": 5.4, "mean_born_charges_e": {"Mg": 2.01, "O": -1.66, "Si": 3.22}}, "run_times": ["r²SCAN+rVV10 relaxation, perturbation theory with a field and Allen–Feldman sums in our DFT code (98 atoms): 412 s on 16 vCPUs (AMD EPYC)."]}